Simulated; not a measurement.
{"material": "amorphous Ge₃₅Te₆₅", "nominal_atomic_percent": {"Ge": 35.0, "Te": 65.0}, "how_its_cells_were_made": "A learned potential (a NEP) cooled 6 melts of about 100 atoms (starting temperature 1200 K) at 0.7 to 6.3 K/ps, under 0.3 GPa, and another, PET-MAD, annealed them. VASP, in r²SCAN+rVV10 without spin, then relaxed each glass's atoms and volume at 0 K. The melts were cooled under a load, which was chosen to bring six trial glasses near their measured densities. So fast a quench leaves more disorder than a real glass has, and the composition may really crystallise or unmix.", "cell": "Number 2 of 6. One cell's values scatter about the glass's.", "atoms_in_the_cell": {"Ge": 35, "Te": 65}, "structure": {"method": "A learned potential's quench, last relaxed in r²SCAN+rVV10 by our DFT code.", "cubic_cell_side_angstrom": 14.632, "positions_angstrom": {"Ge": [[8.64, 1.27, 6.75], [4.14, 9.19, 5.49], [2.34, 4.99, 0.75], [2.13, 0.79, 14.52], [11.22, 8.43, 1.15], [5.92, 7.64, 11.67], [3.53, 9.18, 9.31], [7.78, 11.74, 4.59], [0.87, 2.32, 7.38], [13.58, 3.51, 0.82], [14.46, 9.05, 7.31], [7.04, 0.9, 2.97], [10.42, 2.12, 14.4], [7.81, 7.86, 6.5], [4.11, 12.95, 3.76], [7.68, 4.65, 4.76], [0.8, 4.16, 4.41], [7.47, 8.17, 2.77], [5.56, 1.89, 9.53], [4.51, 1.93, 5.62], [9.34, 8.91, 12.32], [1.47, 1.09, 10.62], [6.3, 1.37, 13.34], [4.99, 4.55, 11.95], [13.18, 14.51, 13.88], [6.59, 12.1, 0.69], [8.67, 5.62, 10.22], [1.52, 8.3, 11.04], [12.44, 6.69, 10.37], [11.63, 4.15, 6.17], [7.25, 8.95, 8.67], [9.89, 13.23, 12.93], [3.94, 9.14, 1.26], [1.48, 12.1, 11.64], [12.66, 10.98, 12.36]], "Te": [[0.12, 6.33, 14.49], [3.03, 6.61, 2.79], [3.15, 14.09, 12.3], [9.19, 2.42, 4.31], [9.29, 9.31, 4.89], [1.07, 9.95, 13.14], [8.63, 5.61, 2.38], [5.63, 10.34, 3.24], [7.26, 13.46, 13.02], [2.29, 10.98, 4.53], [0.05, 2.23, 13.29], [4.73, 13.98, 1.38], [10.04, 8.01, 9.73], [2.65, 4.05, 6.32], [0.27, 6.62, 3.77], [11.9, 11.76, 4.0], [13.73, 2.31, 5.36], [9.23, 5.7, 6.88], [0.36, 5.84, 11.77], [13.75, 9.33, 9.84], [7.43, 2.57, 11.22], [1.91, 0.07, 8.09], [4.74, 10.83, 13.75], [12.41, 7.86, 6.29], [8.93, 11.55, 7.06], [13.18, 9.86, 2.09], [13.34, 5.57, 7.87], [13.85, 13.38, 11.31], [5.65, 7.12, 1.04], [10.25, 11.54, 10.99], [10.86, 14.23, 5.51], [7.94, 2.46, 0.48], [8.27, 13.92, 8.98], [14.31, 11.47, 6.29], [0.68, 13.1, 0.55], [8.89, 9.54, 0.9], [5.37, 3.07, 3.38], [2.15, 7.85, 7.31], [11.22, 4.6, 13.92], [2.34, 0.25, 4.41], [6.49, 3.03, 7.36], [3.36, 3.2, 10.07], [1.46, 2.91, 2.21], [10.86, 0.89, 12.1], [11.84, 14.3, 8.19], [0.11, 13.67, 3.17], [2.24, 11.56, 9.24], [7.92, 6.37, 12.82], [11.53, 12.08, 14.63], [4.12, 3.29, 14.18], [5.47, 13.95, 9.07], [11.91, 11.37, 7.97], [14.23, 3.14, 9.45], [11.04, 4.28, 11.15], [11.86, 8.15, 13.2], [3.65, 6.95, 12.72], [5.76, 6.73, 5.3], [6.33, 10.21, 11.43], [11.94, 1.26, 1.68], [6.06, 13.91, 5.29], [11.29, 6.3, 2.71], [9.5, 13.0, 2.91], [5.79, 6.72, 9.23], [5.36, 10.55, 7.48], [10.62, 2.52, 8.13]]}}, "density": {"method": "The volume that VASP's r²SCAN+rVV10 gave after the learned potential's quench.", "known_error": "It was about 4% under the measured density in 32 chalcogenide glasses and films.", "g_per_cm3": 5.74}, "thermal_conductivity": {"method": "Calculated by the harmonic theory of Allen and Feldman, in r²SCAN+rVV10 without spin, by our plane-wave PAW DFT code. That relaxed the cell's atoms again at its volume, to 0.003 eV/Å, and found its force constants by perturbation theory, at 300 eV and Γ. They were interpolated to 4×4×4 wavevectors. The long-ranged forces of the Born charges are left out in this cell, where the filled and empty levels at that k-point, which may be a defect's, lie within 0.5 eV, and the levels there are smeared by 0.05 eV. A mode's diffusivity sums its couplings to the others by the heat flux, and we gave that sum's delta function a Gaussian's standard deviation of 0.29 meV, which is four spacings of the lower half of the modes. The modes have Bose–Einstein statistics, and the structure is frozen at every temperature. Anharmonicity, the long free paths of sound waves, any electrons' heat and a film's interfaces are left out.", "known_error": "It usually reads low, and it failed its check on changes. For about 35 chalcogenide glasses and films at room temperature, it gave a median of about 0.75 of the measured value, and 0.6 to 1.15 for eight in ten. Most bulk selenides read about 0.7, as did Ge₂Sb₂Te₅, the best-measured film, while one laboratory's films and two Te-rich glasses mostly read high. It followed the changes among bulk Ge–Ga–Se glasses, but among like tellurides it did worse than assuming none. Other temperatures are unchecked, and many such glasses soften or crystallise below 600 K.", "at_300_k_w_per_m_k": 0.173, "along_x_y_and_z_at_300_k_w_per_m_k": [0.183, 0.174, 0.163], "by_temperature_w_per_m_k": {"100 K": 0.162, "150 K": 0.169, "200 K": 0.171, "250 K": 0.173, "300 K": 0.173, "400 K": 0.174, "500 K": 0.174, "600 K": 0.174}}, "notes_on_the_results": {"remarks": ["2 of the 6 melts showed Bragg peaks at first, and ended amorphous only when cooled again, faster."]}, "run_times": ["r²SCAN+rVV10 relaxation, perturbation theory and Allen–Feldman sums in our DFT code (100 atoms): 982 s on 16 vCPUs (AMD EPYC)."]}